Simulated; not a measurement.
{"reaction": "FeCp2 + HF → FeCpF + CpH", "what": "Exchange of Cp in bis(cyclopentadienyl)iron with HF, in the gas", "ligands": {"Cp": "cyclopentadienyl"}, "about": "Each species is calculated as one uncharged molecule in vacuum, in its lowest form found, whatever its form in a real solid, liquid or vapour. Molecules are chosen to fill series, and some have never been made.", "series": ["Exchange of Cp in MCp2 with HF, in the gas", "Exchange of Cp in FeCp2 with a co-reactant, in the gas"], "method": {"program": "The DFT code, in Gaussian basis sets, with all electrons and scalar relativity (X2C).", "structures": "Shapes, conformers and spins were searched with the learned potential OrbMol-v2. The lowest few of each spin were then relaxed in PBE0-D3(BJ), which also gave the harmonic vibrations. That used x2c-TZVPPall on C and H, and the energies' basis on other atoms.", "energies": "Single points on those structures, each with a search for lower electronic states, in x2c-TZVPPall (quadruple zeta from K on) with added diffuse functions, and with no counterpoise correction. Open shells are unrestricted, and so is a singlet where that lowers it. Each species has the spin that is lowest in ωB97M-V, which is the main method. ωB97M(2) is a double hybrid. Its second-order term can fail badly for a partly filled d shell, above all in the first row.", "CCSD(T)": "On restricted Hartree–Fock orbitals, in x2c-TZVPPall, plus MP2's change on going to x2c-QZVPPall with added diffuse functions. Hf to Hg instead have cc-pwCVTZ-PP and cc-pwCVQZ-PP, with core potentials. The valence is correlated, with any shells just under it, and the rest is frozen. It isn't extrapolated to a complete basis.", "thermal_terms": "An ideal gas at 1 bar, of rigid rotors with PBE0-D3(BJ)'s unscaled harmonic vibrations. The entropy of modes under about 100 cm⁻¹ is damped by Grimme's formula. Only one conformer counts, so entropies and free energies of floppy molecules are rough. All the methods share these terms, and the spin–orbit shift.", "charges_and_bond_orders": "Intrinsic charges and spin populations come from the DFT code's own form of intrinsic atomic orbitals, and bond orders are Wiberg–Mayer indices in similar orbitals.", "spin_orbit_coupling": "Only degenerate radicals' first-order lowering is counted, from their PBE0 orbitals, or for a free atom from the DFT code's built-in PBE atom."}, "check_against_measurements": "This reaction counts as unchecked, as the check had too few cases like it. On 30 measured exchange enthalpies (nearly all the mean, per ligand, of replacing all of a centre's halides, methyls or hydrides with HF or water), ωB97M-V is off by a mean of 5 kJ/mol (11%), and passes the marks that were set beforehand.", "check_of_the_search": "Of 139 random reactions that were searched again, with 2.5 times the effort and other random starts, 0 of 263 species and 2 of 32 saddles came out over 4 kJ/mol lower. The largest fall in a barrier was 41 kJ/mol (13%). The reaction enthalpies moved by a mean of 0.1 kJ/mol (0.04%). That leaves out 1 whose repeat hadn't ended.", "doubts": ["Some of these results are doubtful; see the notes after them."], "products_less_reactants": {"enthalpy_at_298_K_kJ_per_mol": {"ωB97M-V": 69.2, "PBE0-D3(BJ)": 55.8, "r²SCAN-D4": 121.7, "ωB97M(2)": 279.8, "CCSD(T)": 147.5}, "agreement": "The 5 values agree on its sign. They span 224 kJ/mol, or 324% of ωB97M-V's.", "its_parts_kJ_per_mol": {"ωB97M-V electronic energy": 77.5, "spin–orbit shift": -4.4, "PBE0-D3(BJ) zero-point energy": -6.7, "heating to 298 K": 2.8}, "PBE0-D3(BJ)_entropy_at_298_K_J_per_mol_K": 106, "ωB97M-V_Gibbs_energy_at_1_bar_kJ_per_mol": {"298 K": 38, "500 K": 17, "700 K": -3}, "D3(BJ)_dispersion's_part_of_PBE0's_value_kJ_per_mol": 12.7}, "barrier": {"path": "One step, in the reactant's spin, in which one molecule of the co-reactant binds to the centre, and passes a hydrogen to the leaving ligand's donor atom. No other mechanism was searched, and one may be faster. No saddle in the product's spin was searched, nor the crossing to it, so the real rate may be higher or lower by powers of ten. Any complex of the two reactants isn't calculated here. Where a Lewis acid meets a base such as NH3 or H2O, the barrier from their complex can be higher by 100 kJ/mol or more.", "search": "It's the lowest found in 24 tries with the learned potential OrbMol-v2, refined in PBE0-D3(BJ). Only the potential's own saddle, which lies close by, was followed downhill to both sides.", "check_against_measurements": "This kind of step is unchecked, as the check had no such case. A check on 9 measured activation energies (of β-hydride elimination from alkyls of B, Al and Ga, and of the decay of SiH4, Si2H6 and GeH4) missed its marks, as only 5 gave a saddle in PBE0. With ωB97M-V added for such saddles, 9 of the same cases give one, and ωB97M-V is off by a mean of 10 kJ/mol (6.3%), and most on Si2H6, whose saddle lies under its products. Its changes between like molecules are 83% off, and too few are clear for a verdict.", "notes": ["The saddle is a singlet, and leads to products of that spin or to their complex. Reaching the quintet product needs a change of spin, and a saddle in that spin may lie lower."], "from_the_separate_reactants_to_the_saddle_without_tunnelling": {"enthalpy_at_298_K_kJ_per_mol": {"ωB97M-V": 162.9, "PBE0-D3(BJ)": 155.6, "r²SCAN-D4": 152.9, "ωB97M(2)": 297.2, "CCSD(T)": 232.0}, "agreement": "The 5 values agree on its sign. They span 144 kJ/mol, or 89% of ωB97M-V's.", "its_parts_kJ_per_mol": {"ωB97M-V electronic energy": 176.0, "spin–orbit shift": 0.0, "PBE0-D3(BJ) zero-point energy": -11.7, "heating to 298 K": -1.4}, "PBE0-D3(BJ)_entropy_at_298_K_J_per_mol_K": -96, "ωB97M-V_Gibbs_energy_at_1_bar_kJ_per_mol": {"298 K": 192, "500 K": 213, "700 K": 234}, "D3(BJ)_dispersion's_part_of_PBE0's_value_kJ_per_mol": -3.6}, "saddle_in_PBE0-D3(BJ)": {"imaginary_wavenumber_cm⁻¹": 821, "breaking": [{"bond": "F–H", "length_Å": 1.246, "order": 0.3}, {"bond": "Fe–C", "length_Å": 3.096, "order": 0.03}], "forming": [{"bond": "C–H", "length_Å": 1.311, "order": 0.45}, {"bond": "Fe–F", "length_Å": 1.921, "order": 0.3}], "moving_hydrogen's_intrinsic_charge_e": 0.35, "centre's_intrinsic_charge_e": 1.05, "atoms_Å": "Fe 0.000 0.000 0.000; C -1.453 1.280 -0.873; C -0.771 0.567 -1.881; C 0.611 0.887 -1.790; C 0.781 1.804 -0.727; C -0.494 2.033 -0.146; H -2.509 1.222 -0.660; H -1.210 -0.142 -2.565; H 1.396 0.468 -2.399; H 1.717 2.225 -0.394; H -0.700 2.667 0.703; C 0.379 -2.244 2.100; C -0.934 -1.655 2.043; C -0.807 -0.277 2.082; C 0.594 0.036 2.239; C 1.296 -1.151 2.307; H 0.572 -3.265 2.401; H -1.858 -2.202 1.921; H -1.621 0.431 2.114; H 1.008 1.025 2.374; H 2.368 -1.249 2.400; F 0.563 -1.799 -0.368; H 0.536 -2.237 0.798"}}, "rates": {"method": "Transition-state theory for this one path, with no tunnelling or recrossing, for a free precursor molecule in 100 Pa of the co-reactant. It's capped where the step or its reverse would outrun the collisions of hard spheres 5 Å across. Where the two bind by over about 90 kJ/mol, most of the precursor can be held as their complex, and reacts more slowly than this. No saddle in the product's spin was searched, nor the crossing to it, so the real rate may be higher or lower by powers of ten. It's the forward rate alone, in the high-pressure limit, so a small molecule at a reactor's pressure can be far slower, and a surface far faster. The rates aren't checked against measurements, and an error of 10 kJ/mol changes one 8-fold at 300 °C. The methods share their entropies, whose error can be tenfold too, and isn't in the spread.", "200 °C": {"log10_of_the_rate_per_s": {"ωB97M-V": -13.2, "PBE0-D3(BJ)": -12.4, "r²SCAN-D4": -12.1, "ωB97M(2)": -28.0, "CCSD(T)": -20.8}, "spread_across_methods_in_powers_of_ten": 15.9, "in_ωB97M-V": {"set_by": "the saddle", "ΔH_kJ_per_mol": 163, "log10_of_the_prefactor_of_exp(−ΔH/RT)_per_s": 4.9}}, "300 °C": {"log10_of_the_rate_per_s": {"ωB97M-V": -10.0, "PBE0-D3(BJ)": -9.3, "r²SCAN-D4": -9.1, "ωB97M(2)": -22.2, "CCSD(T)": -16.3}, "spread_across_methods_in_powers_of_ten": 13.2, "in_ωB97M-V": {"set_by": "the saddle", "ΔH_kJ_per_mol": 164, "log10_of_the_prefactor_of_exp(−ΔH/RT)_per_s": 4.9}}, "400 °C": {"log10_of_the_rate_per_s": {"ωB97M-V": -7.8, "PBE0-D3(BJ)": -7.2, "r²SCAN-D4": -7.0, "ωB97M(2)": -18.2, "CCSD(T)": -13.1}, "spread_across_methods_in_powers_of_ten": 11.2, "in_ωB97M-V": {"set_by": "the saddle", "ΔH_kJ_per_mol": 164, "log10_of_the_prefactor_of_exp(−ΔH/RT)_per_s": 5.0}}}, "species": [{"species": "FeCp2", "name": "bis(cyclopentadienyl)iron", "formula": "C10H10Fe", "spin": "singlet", "spins_tried": ["singlet", "triplet", "quintet"], "starts_relaxed": {"by the learned potential": 74, "by DFT, until clearly higher": 3}, "in_PBE0-D3(BJ)": {"bonds_to_the_centre": [{"ligand": "Cp", "count": 2, "binds": "by 5 of its 5 possible donor atoms", "distances_Å": {"Fe–C": [2.036, 2.036, 2.036, 2.036, 2.036]}, "sum_of_those_bonds'_orders": 1.66, "ligand's_intrinsic_charge_e": -0.4}], "angles_degrees": {"Cp–Fe–Cp": [180]}, "centre's_charge_e": {"intrinsic": 0.8, "Bader": 0.79}, "dipole_moment_D": 0.0, "highest_filled_level_eV": -5.87, "orbital_gap_eV": 5.73, "zero_point_energy_kJ_per_mol": 448.4, "entropy_at_298_K_J_per_mol_K": 355, "strongest_harmonic_infrared_bands_[cm⁻¹,km/mol]": [[492, 24], [515, 56], [842, 80], [1033, 38], [3259, 30]], "atoms_Å": "Fe 0.000 0.000 0.000; C -1.114 1.314 -1.085; C -0.891 0.123 -1.826; C 0.511 -0.048 -1.970; C 1.156 1.036 -1.317; C 0.151 1.878 -0.770; H -2.074 1.705 -0.786; H -1.653 -0.548 -2.189; H 1.001 -0.874 -2.462; H 2.221 1.178 -1.227; H 0.320 2.772 -0.191; C 0.575 -1.775 0.815; C -0.825 -1.590 0.966; C -1.033 -0.398 1.708; C 0.238 0.155 2.016; C 1.232 -0.696 1.463; H 1.053 -2.577 0.276; H -1.596 -2.228 0.562; H -1.989 0.030 1.967; H 0.417 1.076 2.548; H 2.298 -0.535 1.503"}}, {"species": "HF", "name": "hydrogen fluoride", "formula": "HF", "smiles": "F", "spin": "singlet"}, {"species": "FeCpF", "name": "(cyclopentadienyl)fluoroiron", "formula": "C5H5FFe", "spin": "quintet", "⟨S²⟩_in_ωB97M-V": 6.012, "spins_tried": ["singlet", "triplet", "quintet"], "starts_relaxed": {"by the learned potential": 38, "by DFT, until clearly higher": 3}, "in_PBE0-D3(BJ)": {"bonds_to_the_centre": [{"ligand": "Cp", "count": 1, "binds": "by 5 of its 5 possible donor atoms", "distances_Å": {"Fe–C": [2.202, 2.202, 2.267, 2.267, 2.308]}, "sum_of_those_bonds'_orders": 0.83, "ligand's_intrinsic_charge_e": -0.69}, {"ligand": "F", "count": 1, "distances_Å": {"Fe–F": 1.772}, "bond_order": 0.54, "relaxed_force_constant_N_per_m": 364, "ligand's_intrinsic_charge_e": -0.7}], "angles_degrees": {"Cp–Fe–F": [177]}, "centre's_charge_e": {"intrinsic": 1.39, "Bader": 1.27}, "centre's_intrinsic_spin_population": 3.66, "dipole_moment_D": 2.72, "highest_filled_level_eV": -6.63, "orbital_gap_eV": 4.55, "zero_point_energy_kJ_per_mol": 222.8, "entropy_at_298_K_J_per_mol_K": 361, "strongest_harmonic_infrared_bands_[cm⁻¹,km/mol]": [[103, 12], [114, 10], [667, 136], [807, 169], [1026, 47]], "atoms_Å": "Fe 0.000 0.000 0.000; C 0.859 0.706 -1.976; C -0.356 -0.002 -2.174; C -0.153 -1.342 -1.739; C 1.185 -1.451 -1.277; C 1.805 -0.189 -1.426; H 1.029 1.747 -2.203; H -1.261 0.396 -2.606; H -0.877 -2.141 -1.782; H 1.648 -2.341 -0.880; H 2.818 0.055 -1.146; F -0.523 0.447 1.633"}}, {"species": "CpH", "name": "cyclopentadiene", "formula": "C5H6", "smiles": "C1=CCC=C1", "spin": "singlet"}], "notes_on_the_results": {"doubts": ["ωB97M-V's reaction energy is 78 kJ/mol below CCSD(T)'s 156 (both electronic), so the main value is unsure.", "The reaction energy by ωB97M(2) lies 158 kJ/mol outside the range of ωB97M-V, PBE0-D3(BJ) and r²SCAN-D4. Either side may be wrong, as where one determinant describes a species badly.", "ωB97M-V's barrier is 69 kJ/mol below CCSD(T)'s 245 (both electronic), so the main value is unsure.", "The barrier by ωB97M(2) lies 134 kJ/mol outside the range of ωB97M-V, PBE0-D3(BJ) and r²SCAN-D4. Either side may be wrong, as where one determinant describes a species badly.", "In ωB97M-V, the saddle is a mixture of spins (⟨S²⟩ is 0.74, against 0.00 for a pure singlet), and its energy isn't corrected for that.", "The DFT code warned of the saddle in r²SCAN-D4 (changed spin), so that method's value is less sure.", "CCSD(T) is unsure for FeCp2, whose T1 diagnostic is 0.045.", "CCSD(T) is unsure for the saddle, whose T1 diagnostic is 0.055."]}, "run_times": ["search over shapes, conformers and spins, with the learned potential OrbMol-v2, 4 runs (2 to 21 atoms): 10 to 217 s each on 4 vCPUs (AMD EPYC, Intel Xeon).", "PBE0-D3(BJ) relaxations and vibrations, in the DFT code (21 atoms): 728 s on 8 vCPUs (AMD EPYC).", "single points in four functionals, with PBE0's charges and bond orders, in the DFT code, 3 runs (21 to 23 atoms): 1,210 to 1,545 s each on 8 vCPUs (AMD EPYC, Intel Xeon).", "PBE0-D3(BJ) relaxation along soft imaginary modes, and vibrations, in the DFT code (21 atoms): 861 s on 8 vCPUs (Intel Xeon).", "PBE0-D3(BJ) relaxations and vibrations, in the DFT code, 3 runs (2 to 12 atoms): 4 to 955 s each on 4 vCPUs (AMD EPYC).", "single points in four functionals, with PBE0's charges and bond orders, in the DFT code, 3 runs (2 to 12 atoms): 9 to 514 s each on 4 vCPUs (AMD EPYC).", "CCSD(T) in a triple-zeta basis, and MP2 in a quadruple-zeta one, in the DFT code, 2 runs (21 to 23 atoms): 33 to 90 s each on one H100.", "CCSD(T) in a triple-zeta basis, and MP2 in a quadruple-zeta one, in the DFT code (2 atoms): 3 s on 4 vCPUs (AMD EPYC).", "CCSD(T) in a triple-zeta basis, and MP2 in a quadruple-zeta one, in the DFT code (12 atoms): 1,041 s on 16 vCPUs (AMD EPYC).", "CCSD(T) in a triple-zeta basis, and MP2 in a quadruple-zeta one, in the DFT code (11 atoms): 24 s on 8 vCPUs (AMD EPYC).", "search for the saddle point, with the learned potential OrbMol-v2 (23 atoms): 695 s on 4 vCPUs (AMD EPYC).", "PBE0-D3(BJ) saddle search and vibrations, in the DFT code (23 atoms): 731 s on 8 vCPUs (AMD EPYC)."]}